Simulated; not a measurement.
{"material": "amorphous Mg₀.₉La₀.₁O₀.₆₄N₀.₂₇ on 4H-SiC", "family": "amorphous insulators on GaN and silicon carbide", "design": {"channel": "4H-SiC", "host": "Mg", "guest": "La", "share": 0.1, "nitrogen": 0.3}, "what": "one periodic stack of amorphous Mg₀.₉La₀.₁O₀.₆₄N₀.₂₇ and 4H-SiC(0001), with two interfaces", "formula": "La7Mg58C120H24N21O49Si120", "method": "Quenched from the melt with the learned potential PET-MAD, and partly relaxed in r²SCAN with the channel's inner planes held. The barriers use this stack's line-up, HSE06 edges for the channel, and dielectric-dependent PBE0 edges for the vibrating glass. The channel is two mirrored halves, whose backs are capped with hydrogen and face each other across a gap.", "check_against_measurements": {"summary": "Barriers for holes were compared with 18 photoemission values from three groups, mostly of simple oxides on GaN. A change of insulator within one group's values was 0.63 eV off, against 1.03 eV for predicting no change, but among the metal oxides alone it was hardly better than predicting no change. Barriers for electrons failed the same check (1.6 eV off, no better than no change), and oxynitrides, the interface's own dipole and the other properties are unchecked.", "properties": {"barrier for holes": {"bar": "missed, with an error in a change of 0.63 eV, where 0.5 was allowed and predicting no change gives 1.03", "least_change_taken_as_resolved": "0.65 eV"}}, "failed": {"barrier for electrons": "an error in a change of 1.63 eV, against a bar of 0.50 and 1.60 for predicting no change"}}, "known_limit": "Against 12 measured cases on GaN and SiC, ten of this method's conduction edges were within about 0.8 eV, as often high as low. MgO's was about 3 eV too low, and that of an oxide of Al and Ti 1.5 eV too high. So a change in the barrier for electrons between insulators was no better than predicting none.", "caveats": ["By our own rule, a cell is partly crystallised if its cations' strongest Bragg peak is over half a perfect crystal's. Glassy ones have 0.15 to 0.4 of it, and some lie between.", "The hybrid's gaps of these glasses can miss those of real films by about 2 eV either way. Silica's is 9.9 eV against a measured 8.9 (Afanas'ev and Stesmans, 2000), and MgO's barriers on GaN are 2.3 eV for holes and 0.1 for electrons, against a measured 1.2 and 2.8 (Supardan and colleagues, 2019)."], "why_null": "On GaN, this method put the conduction edge about 3 eV too low for MgO, and 1.5 eV too high for an oxide of Al and Ti, so it gives no barrier for electrons for insulators like those.", "quench_ps": 13.8, "partly_crystallised": false, "strongest_bragg_peak_of_the_cations": 0.249, "barriers_ev": {"electrons": null, "holes": 1.959}, "r2scan_gap_at_one_k_point_ev": 0.375, "largest_force_left_ev_angstrom": 0.147, "structure_from_learned_potential": {"lattice_angstrom": [[9.228, 5.328, 0.0], [-9.228, 5.328, 0.0], [0.0, 0.0, 47.994]], "sites_fractional": [["Si", 0.0012, 0.5042, 0.5719], ["Si", 0.1699, 0.8385, 0.5737], ["Si", 0.0024, 0.0067, 0.5706], ["Si", 0.1705, 0.3382, 0.5707], ["Si", 0.3377, 0.67, 0.5708], ["Si", 0.3337, 0.1664, 0.5741], ["Si", 0.5013, 0.4998, 0.5715], ["Si", 0.6698, 0.838, 0.5709], ["Si", 0.5015, 0.002, 0.5716], ["Si", 0.6673, 0.3345, 0.5716], ["Si", 0.8338, 0.6701, 0.5718], ["Si", 0.8361, 0.173, 0.5713], ["C", 0.1684, 0.6691, 0.5588], ["C", 0.334, 0.0023, 0.5581], ["C", 0.1693, 0.1712, 0.5581], ["C", 0.3362, 0.5022, 0.5577], ["C", 0.5027, 0.8348, 0.5573], ["C", 0.501, 0.334, 0.5586], ["C", 0.6661, 0.6686, 0.5579], ["C", 0.8351, 0.0053, 0.5579], ["C", 0.6701, 0.171, 0.5577], ["C", 0.8346, 0.5019, 0.5583], ["C", 0.0018, 0.838, 0.5583], ["C", 0.0031, 0.3384, 0.5582], ["Si", 0.1668, 0.6675, 0.5192], ["Si", 0.3329, 0.0004, 0.5194], ["Si", 0.1676, 0.1671, 0.5189], ["Si", 0.334, 0.5003, 0.5186], ["Si", 0.5002, 0.8334, 0.5186], ["Si", 0.5, 0.3328, 0.5192], ["Si", 0.6663, 0.6668, 0.5189], ["Si", 0.8333, 0.0008, 0.5186], ["Si", 0.667, 0.1675, 0.5188], ["Si", 0.8335, 0.5001, 0.519], ["Si", 0.0008, 0.8343, 0.5192], ["Si", 0.0004, 0.3343, 0.5188], ["C", 0.1667, 0.5, 0.5055], ["C", 0.3333, 0.8333, 0.5055], ["C", 0.1667, 1.0, 0.5055], ["C", 0.3333, 0.3333, 0.5055], ["C", 0.5, 0.6667, 0.5055], ["C", 0.5, 0.1667, 0.5055], ["C", 0.6667, 0.5, 0.5055], ["C", 0.8333, 0.8333, 0.5055], ["C", 0.6667, 1.0, 0.5055], ["C", 0.8333, 0.3333, 0.5055], ["C", 0.0, 0.6667, 0.5055], ["C", 0.0, 0.1667, 0.5055], ["Si", 0.1667, 0.5, 0.4661], ["Si", 0.3333, 0.8333, 0.4661], ["Si", 0.1667, 1.0, 0.4661], ["Si", 0.3333, 0.3333, 0.4661], ["Si", 0.5, 0.6667, 0.4661], ["Si", 0.5, 0.1667, 0.4661], ["Si", 0.6667, 0.5, 0.4661], ["Si", 0.8333, 0.8333, 0.4661], ["Si", 0.6667, 1.0, 0.4661], ["Si", 0.8333, 0.3333, 0.4661], ["Si", 0.0, 0.6667, 0.4661], ["Si", 0.0, 0.1667, 0.4661], ["C", 0.1667, 0.6667, 0.4529], ["C", 0.3333, 0.0, 0.4529], ["C", 0.1667, 0.1667, 0.4529], ["C", 0.3333, 0.5, 0.4529], ["C", 0.5, 0.8333, 0.4529], ["C", 0.5, 0.3333, 0.4529], ["C", 0.6667, 0.6667, 0.4529], ["C", 0.8333, 0.0, 0.4529], ["C", 0.6667, 0.1667, 0.4529], ["C", 0.8333, 0.5, 0.4529], ["C", 0.0, 0.8333, 0.4529], ["C", 0.0, 0.3333, 0.4529], ["Si", 0.1667, 0.6667, 0.4136], ["Si", 0.3333, 0.0, 0.4136], ["Si", 0.1667, 0.1667, 0.4136], ["Si", 0.3333, 0.5, 0.4136], ["Si", 0.5, 0.8333, 0.4136], ["Si", 0.5, 0.3333, 0.4136], ["Si", 0.6667, 0.6667, 0.4136], ["Si", 0.8333, 0.0, 0.4136], ["Si", 0.6667, 0.1667, 0.4136], ["Si", 0.8333, 0.5, 0.4136], ["Si", 0.0, 0.8333, 0.4136], ["Si", 0.0, 0.3333, 0.4136], ["C", 1.0, 0.5, 0.4006], ["C", 0.1667, 0.8333, 0.4006], ["C", 0.0, 0.0, 0.4006], ["C", 0.1667, 0.3333, 0.4006], ["C", 0.3333, 0.6667, 0.4006], ["C", 0.3333, 0.1667, 0.4006], ["C", 0.5, 0.5, 0.4006], ["C", 0.6667, 0.8333, 0.4006], ["C", 0.5, 1.0, 0.4006], ["C", 0.6667, 0.3333, 0.4006], ["C", 0.8333, 0.6667, 0.4006], ["C", 0.8333, 0.1667, 0.4006], ["Si", 1.0, 0.5, 0.3611], ["Si", 0.1667, 0.8333, 0.3611], ["Si", 0.0, 0.0, 0.3611], ["Si", 0.1667, 0.3333, 0.3611], ["Si", 0.3333, 0.6667, 0.3611], ["Si", 0.3333, 0.1667, 0.3611], ["Si", 0.5, 0.5, 0.3611], ["Si", 0.6667, 0.8333, 0.3611], ["Si", 0.5, 1.0, 0.3611], ["Si", 0.6667, 0.3333, 0.3611], ["Si", 0.8333, 0.6667, 0.3611], ["Si", 0.8333, 0.1667, 0.3611], ["C", 0.1667, 0.6667, 0.348], ["C", 0.3333, 0.0, 0.348], ["C", 0.1667, 0.1667, 0.348], ["C", 0.3333, 0.5, 0.348], ["C", 0.5, 0.8333, 0.348], ["C", 0.5, 0.3333, 0.348], ["C", 0.6667, 0.6667, 0.348], ["C", 0.8333, 0.0, 0.348], ["C", 0.6667, 0.1667, 0.348], ["C", 0.8333, 0.5, 0.348], ["C", 0.0, 0.8333, 0.348], ["C", 0.0, 0.3333, 0.348], ["H", 0.1667, 0.6667, 0.3257], ["H", 0.3333, 0.0, 0.3257], ["H", 0.1667, 0.1667, 0.3257], ["H", 0.3333, 0.5, 0.3257], ["H", 0.5, 0.8333, 0.3257], ["H", 0.5, 0.3333, 0.3257], ["H", 0.6667, 0.6667, 0.3257], ["H", 0.8333, 0.0, 0.3257], ["H", 0.6667, 0.1667, 0.3257], ["H", 0.8333, 0.5, 0.3257], ["H", 0.0, 0.8333, 0.3257], ["H", 0.0, 0.3333, 0.3257], ["Si", 0.0029, 0.5034, 0.9987], ["Si", 0.1674, 0.838, 0.9985], ["Si", 0.004, 0.0033, 1.0], ["Si", 0.1658, 0.3305, 0.0014], ["Si", 0.3322, 0.6654, 0.9998], ["Si", 0.3379, 0.1697, 0.0009], ["Si", 0.4999, 0.5049, 0.9975], ["Si", 0.6747, 0.8363, 0.9982], ["Si", 0.4974, 0.9998, 0.001], ["Si", 0.6689, 0.3375, 0.0006], ["Si", 0.832, 0.6674, 0.998], ["Si", 0.8308, 0.1673, 0.9972], ["C", 0.1687, 0.6711, 0.0122], ["C", 0.332, 0.0004, 0.0137], ["C", 0.1699, 0.1668, 0.014], ["C", 0.3331, 0.5009, 0.013], ["C", 0.5014, 0.8326, 0.0123], ["C", 0.5024, 0.3383, 0.013], ["C", 0.6676, 0.6673, 0.0125], ["C", 0.8368, 0.0045, 0.0126], ["C", 0.6659, 0.168, 0.0127], ["C", 0.836, 0.5033, 0.0126], ["C", 0.9995, 0.833, 0.0121], ["C", 0.9983, 0.3338, 0.0127], ["Si", 0.1671, 0.6676, 0.0519], ["Si", 0.3326, 0.9996, 0.0526], ["Si", 0.167, 0.1664, 0.0528], ["Si", 0.3338, 0.5007, 0.0522], ["Si", 0.5003, 0.8327, 0.0519], ["Si", 0.5006, 0.3348, 0.0522], ["Si", 0.667, 0.6667, 0.0517], ["Si", 0.8339, 0.001, 0.0518], ["Si", 0.6671, 0.167, 0.0521], ["Si", 0.8338, 0.5009, 0.052], ["Si", 0.9994, 0.8328, 0.0518], ["Si", 0.999, 0.333, 0.0519], ["C", 0.1667, 0.5, 0.0655], ["C", 0.3333, 0.8333, 0.0655], ["C", 0.1667, 1.0, 0.0655], ["C", 0.3333, 0.3333, 0.0655], ["C", 0.5, 0.6667, 0.0655], ["C", 0.5, 0.1667, 0.0655], ["C", 0.6667, 0.5, 0.0655], ["C", 0.8333, 0.8333, 0.0655], ["C", 0.6667, 1.0, 0.0655], ["C", 0.8333, 0.3333, 0.0655], ["C", 0.0, 0.6667, 0.0655], ["C", 0.0, 0.1667, 0.0655], ["Si", 0.1667, 0.5, 0.1049], ["Si", 0.3333, 0.8333, 0.1049], ["Si", 0.1667, 1.0, 0.1049], ["Si", 0.3333, 0.3333, 0.1049], ["Si", 0.5, 0.6667, 0.1049], ["Si", 0.5, 0.1667, 0.1049], ["Si", 0.6667, 0.5, 0.1049], ["Si", 0.8333, 0.8333, 0.1049], ["Si", 0.6667, 1.0, 0.1049], ["Si", 0.8333, 0.3333, 0.1049], ["Si", 0.0, 0.6667, 0.1049], ["Si", 0.0, 0.1667, 0.1049], ["C", 0.1667, 0.6667, 0.1181], ["C", 0.3333, 0.0, 0.1181], ["C", 0.1667, 0.1667, 0.1181], ["C", 0.3333, 0.5, 0.1181], ["C", 0.5, 0.8333, 0.1181], ["C", 0.5, 0.3333, 0.1181], ["C", 0.6667, 0.6667, 0.1181], ["C", 0.8333, 0.0, 0.1181], ["C", 0.6667, 0.1667, 0.1181], ["C", 0.8333, 0.5, 0.1181], ["C", 0.0, 0.8333, 0.1181], ["C", 0.0, 0.3333, 0.1181], ["Si", 0.1667, 0.6667, 0.1574], ["Si", 0.3333, 0.0, 0.1574], ["Si", 0.1667, 0.1667, 0.1574], ["Si", 0.3333, 0.5, 0.1574], ["Si", 0.5, 0.8333, 0.1574], ["Si", 0.5, 0.3333, 0.1574], ["Si", 0.6667, 0.6667, 0.1574], ["Si", 0.8333, 0.0, 0.1574], ["Si", 0.6667, 0.1667, 0.1574], ["Si", 0.8333, 0.5, 0.1574], ["Si", 0.0, 0.8333, 0.1574], ["Si", 0.0, 0.3333, 0.1574], ["C", 1.0, 0.5, 0.1704], ["C", 0.1667, 0.8333, 0.1704], ["C", 0.0, 0.0, 0.1704], ["C", 0.1667, 0.3333, 0.1704], ["C", 0.3333, 0.6667, 0.1704], ["C", 0.3333, 0.1667, 0.1704], ["C", 0.5, 0.5, 0.1704], ["C", 0.6667, 0.8333, 0.1704], ["C", 0.5, 1.0, 0.1704], ["C", 0.6667, 0.3333, 0.1704], ["C", 0.8333, 0.6667, 0.1704], ["C", 0.8333, 0.1667, 0.1704], ["Si", 1.0, 0.5, 0.2098], ["Si", 0.1667, 0.8333, 0.2098], ["Si", 0.0, 0.0, 0.2098], ["Si", 0.1667, 0.3333, 0.2098], ["Si", 0.3333, 0.6667, 0.2098], ["Si", 0.3333, 0.1667, 0.2098], ["Si", 0.5, 0.5, 0.2098], ["Si", 0.6667, 0.8333, 0.2098], ["Si", 0.5, 1.0, 0.2098], ["Si", 0.6667, 0.3333, 0.2098], ["Si", 0.8333, 0.6667, 0.2098], ["Si", 0.8333, 0.1667, 0.2098], ["C", 0.1667, 0.6667, 0.223], ["C", 0.3333, 0.0, 0.223], ["C", 0.1667, 0.1667, 0.223], ["C", 0.3333, 0.5, 0.223], ["C", 0.5, 0.8333, 0.223], ["C", 0.5, 0.3333, 0.223], ["C", 0.6667, 0.6667, 0.223], ["C", 0.8333, 0.0, 0.223], ["C", 0.6667, 0.1667, 0.223], ["C", 0.8333, 0.5, 0.223], ["C", 0.0, 0.8333, 0.223], ["C", 0.0, 0.3333, 0.223], ["H", 0.1667, 0.6667, 0.2453], ["H", 0.3333, 0.0, 0.2453], ["H", 0.1667, 0.1667, 0.2453], ["H", 0.3333, 0.5, 0.2453], ["H", 0.5, 0.8333, 0.2453], ["H", 0.5, 0.3333, 0.2453], ["H", 0.6667, 0.6667, 0.2453], ["H", 0.8333, 0.0, 0.2453], ["H", 0.6667, 0.1667, 0.2453], ["H", 0.8333, 0.5, 0.2453], ["H", 0.0, 0.8333, 0.2453], ["H", 0.0, 0.3333, 0.2453], ["O", 0.4857, 0.9904, 0.9672], ["O", 0.0007, 0.0179, 0.6052], ["O", 0.6684, 0.3451, 0.9658], ["O", 0.1286, 0.2721, 0.8576], ["Mg", 0.9872, 0.9372, 0.79], ["La", 0.974, 0.3935, 0.8773], ["Mg", 0.3072, 0.4696, 0.8564], ["Mg", 0.6605, 0.67, 0.6239], ["O", 0.6167, 0.9057, 0.8592], ["N", 0.032, 0.3122, 0.7145], ["N", 0.2511, 0.6534, 0.7132], ["Mg", 0.4144, 0.2167, 0.8873], ["Mg", 0.5318, 0.0066, 0.6745], ["N", 0.083, 0.4204, 0.7775], ["O", 0.0606, 0.9336, 0.8299], ["Mg", 0.4442, 0.8286, 0.729], ["Mg", 0.2656, 0.0942, 0.7525], ["Mg", 0.5313, 0.5426, 0.6735], ["O", 0.1357, 0.3934, 0.9151], ["N", 0.0096, 0.5119, 0.9633], ["Mg", 0.8369, 0.5047, 0.9449], ["O", 0.6956, 0.5183, 0.6583], ["O", 0.0117, 0.7725, 0.7055], ["Mg", 0.8471, 0.0193, 0.6297], ["O", 0.5784, 0.345, 0.9115], ["Mg", 0.7008, 0.8551, 0.7224], ["O", 0.6807, 0.8447, 0.6054], ["O", 0.0188, 0.0103, 0.9661], ["N", 0.7402, 0.1706, 0.7726], ["Mg", 0.3069, 0.4739, 0.9462], ["La", 0.2537, 0.1628, 0.8309], ["O", 0.409, 0.1438, 0.7861], ["O", 0.141, 0.1569, 0.7821], ["O", 0.9267, 0.8665, 0.6574], ["N", 0.3296, 0.8052, 0.8132], ["O", 0.1128, 0.8831, 0.7648], ["Mg", 0.1696, 0.1856, 0.6269], ["N", 0.328, 0.1673, 0.6089], ["O", 0.4973, 0.4971, 0.6061], ["Mg", 0.818, 0.4865, 0.8284], ["Mg", 0.0866, 0.9502, 0.6825], ["O", 0.6983, 0.0306, 0.6517], ["La", 0.6315, 0.1558, 0.9339], ["Mg", 0.1903, 0.584, 0.8069], ["N", 0.3469, 0.3509, 0.6644], ["O", 0.6699, 0.3343, 0.6065], ["Mg", 0.6155, 0.1091, 0.8572], ["Mg", 0.9977, 0.8901, 0.7342], ["O", 0.534, 0.9069, 0.9143], ["N", 0.5974, 0.3257, 0.7265], ["N", 0.1693, 0.099, 0.7137], ["N", 0.4921, 0.5063, 0.962], ["Mg", 0.861, 0.0072, 0.9467], ["O", 0.6226, 0.6767, 0.9009], ["Mg", 0.0415, 0.1651, 0.7424], ["Mg", 0.1067, 0.1959, 0.8983], ["Mg", 0.1777, 0.787, 0.7268], ["O", 0.9975, 0.5007, 0.6071], ["N", 0.5107, 0.0002, 0.6055], ["N", 0.6383, 0.0017, 0.7099], ["O", 0.7425, 0.5901, 0.851], ["Mg", 0.3128, 0.9209, 0.7825], ["Mg", 0.7196, 0.9579, 0.7749], ["O", 0.3483, 0.1689, 0.9669], ["Mg", 0.3385, 0.5022, 0.6295], ["O", 0.3305, 0.6619, 0.964], ["Mg", 0.6233, 0.5079, 0.8856], ["Mg", 0.9068, 0.2727, 0.8028], ["La", 0.8891, 0.3739, 0.745], ["O", 0.1739, 0.3471, 0.6054], ["La", 0.1602, 0.6795, 0.9327], ["O", 0.1703, 0.522, 0.653], ["O", 0.8481, 0.186, 0.6058], ["O", 0.563, 0.7937, 0.754], ["Mg", 0.6648, 0.6727, 0.9434], ["Mg", 0.5107, 0.8373, 0.9523], ["N", 0.4073, 0.4523, 0.7551], ["Mg", 0.3437, 0.6802, 0.6741], ["Mg", 0.1844, 0.0341, 0.9456], ["N", 0.1664, 0.8351, 0.6088], ["O", 0.2973, 0.6428, 0.8732], ["O", 0.8782, 0.9584, 0.7497], ["Mg", 0.5171, 0.8444, 0.6272], ["O", 0.7475, 0.1899, 0.8891], ["O", 0.1632, 0.3223, 0.9678], ["N", 0.8266, 0.6686, 0.6064], ["Mg", 0.1528, 0.2642, 0.6857], ["Mg", 0.8294, 0.1314, 0.6841], ["O", 0.4129, 0.0844, 0.8568], ["N", 0.5165, 0.1802, 0.662], ["Mg", 0.8232, 0.5061, 0.6253], ["La", 0.8219, 0.8379, 0.8506], ["Mg", 0.5783, 0.1179, 0.7366], ["O", 0.5038, 0.6739, 0.6509], ["O", 0.2389, 0.1272, 0.9086], ["Mg", 0.8351, 0.6906, 0.6813], ["Mg", 0.5164, 0.3445, 0.7689], ["Mg", 0.0096, 0.3336, 0.9493], ["Mg", 0.3513, 0.001, 0.6266], ["O", 0.3431, 0.6652, 0.6049], ["O", 0.91, 0.0354, 0.9056], ["Mg", 0.4935, 0.3377, 0.9483], ["O", 0.4398, 0.3796, 0.8614], ["Mg", 0.5233, 0.6409, 0.7797], ["N", 0.3894, 0.54, 0.8158], ["N", 0.7214, 0.8235, 0.8075], ["Mg", 0.9941, 0.8423, 0.6208], ["O", 0.3604, 0.8442, 0.6544], ["O", 0.824, 0.6586, 0.9634], ["O", 0.0073, 0.1842, 0.6545], ["Mg", 0.5089, 0.7849, 0.8253], ["Mg", 0.2361, 0.4881, 0.7371], ["Mg", 0.564, 0.5003, 0.7271], ["O", 0.3681, 0.9541, 0.7418], ["Mg", 0.0192, 0.3473, 0.6284], ["Mg", 0.19, 0.6805, 0.6262], ["O", 0.0304, 0.5595, 0.8355], ["Mg", 0.6634, 0.1612, 0.6262], ["Mg", 0.3858, 0.2137, 0.691], ["O", 0.1704, 0.8517, 0.9638], ["Mg", 0.6176, 0.2154, 0.8005], ["Mg", 0.0681, 0.4883, 0.6888], ["Mg", 0.7262, 0.9998, 0.8942], ["N", 0.6854, 0.8412, 0.9633], ["Mg", 0.2515, 0.378, 0.786], ["La", 0.2218, 0.8032, 0.8523], ["Mg", 0.6778, 0.3492, 0.6837], ["O", 0.6468, 0.4186, 0.8015], ["Mg", 0.4895, 0.3167, 0.6327], ["O", 0.9462, 0.547, 0.9076], ["O", 0.6701, 0.6709, 0.7046], ["N", 0.8239, 0.1679, 0.9613], ["Mg", 0.5594, 0.5002, 0.8281], ["O", 0.7646, 0.269, 0.8316], ["Mg", 0.4929, 0.7496, 0.8888]]}, "structure_after_r2scan": {"lattice_angstrom": [[9.228, 5.328, 0.0], [-9.228, 5.328, 0.0], [0.0, 0.0, 47.994]], "sites_fractional": [["Si", 0.9994, 0.5006, 0.5718], ["Si", 0.1667, 0.834, 0.5739], ["Si", 0.9971, 0.9996, 0.57], ["Si", 0.1679, 0.3347, 0.5698], ["Si", 0.3342, 0.6666, 0.5698], ["Si", 0.3298, 0.162, 0.5736], ["Si", 0.4976, 0.4942, 0.5708], ["Si", 0.667, 0.8381, 0.57], ["Si", 0.4981, 0.9989, 0.5717], ["Si", 0.6653, 0.3309, 0.571], ["Si", 0.8307, 0.6671, 0.5719], ["Si", 0.8354, 0.1706, 0.5704], ["C", 0.1657, 0.6661, 0.5589], ["C", 0.3311, 0.9989, 0.5584], ["C", 0.1654, 0.1666, 0.5583], ["C", 0.3342, 0.4992, 0.5576], ["C", 0.4995, 0.8328, 0.5573], ["C", 0.4986, 0.33, 0.5586], ["C", 0.6631, 0.6664, 0.5584], ["C", 0.833, 0.0028, 0.5575], ["C", 0.6677, 0.1674, 0.5579], ["C", 0.8326, 0.4993, 0.5587], ["C", 0.9993, 0.8335, 0.5585], ["C", 0.0016, 0.3361, 0.5581], ["Si", 0.1663, 0.667, 0.519], ["Si", 0.3324, 0.9996, 0.5193], ["Si", 0.1668, 0.1662, 0.5187], ["Si", 0.3338, 0.4999, 0.5182], ["Si", 0.4997, 0.8332, 0.5183], ["Si", 0.4996, 0.332, 0.5189], ["Si", 0.6657, 0.6664, 0.5187], ["Si", 0.8331, 0.0005, 0.5182], ["Si", 0.6666, 0.1668, 0.5186], ["Si", 0.8334, 0.4998, 0.5189], ["Si", 0.0005, 0.8335, 0.519], ["Si", 0.0002, 0.3341, 0.5184], ["C", 0.1667, 0.5, 0.5055], ["C", 0.3333, 0.8333, 0.5055], ["C", 0.1667, 1.0, 0.5055], ["C", 0.3333, 0.3333, 0.5055], ["C", 0.5, 0.6667, 0.5055], ["C", 0.5, 0.1667, 0.5055], ["C", 0.6667, 0.5, 0.5055], ["C", 0.8333, 0.8333, 0.5055], ["C", 0.6667, 1.0, 0.5055], ["C", 0.8333, 0.3333, 0.5055], ["C", 0.0, 0.6667, 0.5055], ["C", 0.0, 0.1667, 0.5055], ["Si", 0.1667, 0.5, 0.4661], ["Si", 0.3333, 0.8333, 0.4661], ["Si", 0.1667, 1.0, 0.4661], ["Si", 0.3333, 0.3333, 0.4661], ["Si", 0.5, 0.6667, 0.4661], ["Si", 0.5, 0.1667, 0.4661], ["Si", 0.6667, 0.5, 0.4661], ["Si", 0.8333, 0.8333, 0.4661], ["Si", 0.6667, 1.0, 0.4661], ["Si", 0.8333, 0.3333, 0.4661], ["Si", 0.0, 0.6667, 0.4661], ["Si", 0.0, 0.1667, 0.4661], ["C", 0.1667, 0.6667, 0.4529], ["C", 0.3333, 0.0, 0.4529], ["C", 0.1667, 0.1667, 0.4529], ["C", 0.3333, 0.5, 0.4529], ["C", 0.5, 0.8333, 0.4529], ["C", 0.5, 0.3333, 0.4529], ["C", 0.6667, 0.6667, 0.4529], ["C", 0.8333, 0.0, 0.4529], ["C", 0.6667, 0.1667, 0.4529], ["C", 0.8333, 0.5, 0.4529], ["C", 0.0, 0.8333, 0.4529], ["C", 0.0, 0.3333, 0.4529], ["Si", 0.1667, 0.6667, 0.4136], ["Si", 0.3333, 0.0, 0.4136], ["Si", 0.1667, 0.1667, 0.4136], ["Si", 0.3333, 0.5, 0.4136], ["Si", 0.5, 0.8333, 0.4136], ["Si", 0.5, 0.3333, 0.4136], ["Si", 0.6667, 0.6667, 0.4136], ["Si", 0.8333, 0.0, 0.4136], ["Si", 0.6667, 0.1667, 0.4136], ["Si", 0.8333, 0.5, 0.4136], ["Si", 0.0, 0.8333, 0.4136], ["Si", 0.0, 0.3333, 0.4136], ["C", 1.0, 0.5, 0.4006], ["C", 0.1667, 0.8333, 0.4006], ["C", 0.0, 0.0, 0.4006], ["C", 0.1667, 0.3333, 0.4006], ["C", 0.3333, 0.6667, 0.4006], ["C", 0.3333, 0.1667, 0.4006], ["C", 0.5, 0.5, 0.4006], ["C", 0.6667, 0.8333, 0.4006], ["C", 0.5, 1.0, 0.4006], ["C", 0.6667, 0.3333, 0.4006], ["C", 0.8333, 0.6667, 0.4006], ["C", 0.8333, 0.1667, 0.4006], ["Si", 1.0, 0.5, 0.3611], ["Si", 0.1667, 0.8333, 0.3611], ["Si", 0.0, 0.0, 0.3611], ["Si", 0.1667, 0.3333, 0.3611], ["Si", 0.3333, 0.6667, 0.3611], ["Si", 0.3333, 0.1667, 0.3611], ["Si", 0.5, 0.5, 0.3611], ["Si", 0.6667, 0.8333, 0.3611], ["Si", 0.5, 1.0, 0.3611], ["Si", 0.6667, 0.3333, 0.3611], ["Si", 0.8333, 0.6667, 0.3611], ["Si", 0.8333, 0.1667, 0.3611], ["C", 0.1667, 0.6667, 0.348], ["C", 0.3333, 0.0, 0.348], ["C", 0.1667, 0.1667, 0.348], ["C", 0.3333, 0.5, 0.348], ["C", 0.5, 0.8333, 0.348], ["C", 0.5, 0.3333, 0.348], ["C", 0.6667, 0.6667, 0.348], ["C", 0.8333, 0.0, 0.348], ["C", 0.6667, 0.1667, 0.348], ["C", 0.8333, 0.5, 0.348], ["C", 0.0, 0.8333, 0.348], ["C", 0.0, 0.3333, 0.348], ["H", 0.1667, 0.6667, 0.3257], ["H", 0.3333, 0.0, 0.3257], ["H", 0.1667, 0.1667, 0.3257], ["H", 0.3333, 0.5, 0.3257], ["H", 0.5, 0.8333, 0.3257], ["H", 0.5, 0.3333, 0.3257], ["H", 0.6667, 0.6667, 0.3257], ["H", 0.8333, 0.0, 0.3257], ["H", 0.6667, 0.1667, 0.3257], ["H", 0.8333, 0.5, 0.3257], ["H", 0.0, 0.8333, 0.3257], ["H", 0.0, 0.3333, 0.3257], ["Si", 0.0029, 0.501, 0.9993], ["Si", 0.1664, 0.836, 0.9997], ["Si", 0.0036, 0.0012, 0.0002], ["Si", 0.1656, 0.3284, 0.0018], ["Si", 0.3305, 0.6624, 0.0004], ["Si", 0.3359, 0.1668, 0.001], ["Si", 0.4995, 0.5025, 0.9979], ["Si", 0.6735, 0.8338, 0.9982], ["Si", 0.4959, 0.9975, 0.0012], ["Si", 0.6683, 0.3343, 0.0011], ["Si", 0.8322, 0.6658, 0.9984], ["Si", 0.8307, 0.1643, 0.9976], ["C", 0.168, 0.6691, 0.0125], ["C", 0.3317, 0.999, 0.0138], ["C", 0.169, 0.1648, 0.014], ["C", 0.3326, 0.4987, 0.0131], ["C", 0.5006, 0.8306, 0.0121], ["C", 0.5016, 0.3357, 0.0127], ["C", 0.6673, 0.6656, 0.0124], ["C", 0.836, 0.0017, 0.0124], ["C", 0.6655, 0.1653, 0.0126], ["C", 0.8355, 0.5012, 0.0125], ["C", 0.9987, 0.8315, 0.0124], ["C", 0.9981, 0.3316, 0.0127], ["Si", 0.1669, 0.6672, 0.0523], ["Si", 0.3326, 0.9996, 0.0528], ["Si", 0.1668, 0.166, 0.0528], ["Si", 0.3338, 0.5002, 0.0524], ["Si", 0.5002, 0.8323, 0.052], ["Si", 0.5003, 0.3343, 0.0523], ["Si", 0.6668, 0.6663, 0.0518], ["Si", 0.8338, 0.0005, 0.0519], ["Si", 0.6669, 0.1664, 0.0522], ["Si", 0.8338, 0.5005, 0.0521], ["Si", 0.9992, 0.8325, 0.0521], ["Si", 0.9988, 0.3325, 0.0521], ["C", 0.1667, 0.5, 0.0655], ["C", 0.3333, 0.8333, 0.0655], ["C", 0.1667, 1.0, 0.0655], ["C", 0.3333, 0.3333, 0.0655], ["C", 0.5, 0.6667, 0.0655], ["C", 0.5, 0.1667, 0.0655], ["C", 0.6667, 0.5, 0.0655], ["C", 0.8333, 0.8333, 0.0655], ["C", 0.6667, 1.0, 0.0655], ["C", 0.8333, 0.3333, 0.0655], ["C", 0.0, 0.6667, 0.0655], ["C", 0.0, 0.1667, 0.0655], ["Si", 0.1667, 0.5, 0.1049], ["Si", 0.3333, 0.8333, 0.1049], ["Si", 0.1667, 1.0, 0.1049], ["Si", 0.3333, 0.3333, 0.1049], ["Si", 0.5, 0.6667, 0.1049], ["Si", 0.5, 0.1667, 0.1049], ["Si", 0.6667, 0.5, 0.1049], ["Si", 0.8333, 0.8333, 0.1049], ["Si", 0.6667, 1.0, 0.1049], ["Si", 0.8333, 0.3333, 0.1049], ["Si", 0.0, 0.6667, 0.1049], ["Si", 0.0, 0.1667, 0.1049], ["C", 0.1667, 0.6667, 0.1181], ["C", 0.3333, 0.0, 0.1181], ["C", 0.1667, 0.1667, 0.1181], ["C", 0.3333, 0.5, 0.1181], ["C", 0.5, 0.8333, 0.1181], ["C", 0.5, 0.3333, 0.1181], ["C", 0.6667, 0.6667, 0.1181], ["C", 0.8333, 0.0, 0.1181], ["C", 0.6667, 0.1667, 0.1181], ["C", 0.8333, 0.5, 0.1181], ["C", 0.0, 0.8333, 0.1181], ["C", 0.0, 0.3333, 0.1181], ["Si", 0.1667, 0.6667, 0.1574], ["Si", 0.3333, 0.0, 0.1574], ["Si", 0.1667, 0.1667, 0.1574], ["Si", 0.3333, 0.5, 0.1574], ["Si", 0.5, 0.8333, 0.1574], ["Si", 0.5, 0.3333, 0.1574], ["Si", 0.6667, 0.6667, 0.1574], ["Si", 0.8333, 0.0, 0.1574], ["Si", 0.6667, 0.1667, 0.1574], ["Si", 0.8333, 0.5, 0.1574], ["Si", 0.0, 0.8333, 0.1574], ["Si", 0.0, 0.3333, 0.1574], ["C", 1.0, 0.5, 0.1704], ["C", 0.1667, 0.8333, 0.1704], ["C", 0.0, 0.0, 0.1704], ["C", 0.1667, 0.3333, 0.1704], ["C", 0.3333, 0.6667, 0.1704], ["C", 0.3333, 0.1667, 0.1704], ["C", 0.5, 0.5, 0.1704], ["C", 0.6667, 0.8333, 0.1704], ["C", 0.5, 1.0, 0.1704], ["C", 0.6667, 0.3333, 0.1704], ["C", 0.8333, 0.6667, 0.1704], ["C", 0.8333, 0.1667, 0.1704], ["Si", 1.0, 0.5, 0.2098], ["Si", 0.1667, 0.8333, 0.2098], ["Si", 0.0, 0.0, 0.2098], ["Si", 0.1667, 0.3333, 0.2098], ["Si", 0.3333, 0.6667, 0.2098], ["Si", 0.3333, 0.1667, 0.2098], ["Si", 0.5, 0.5, 0.2098], ["Si", 0.6667, 0.8333, 0.2098], ["Si", 0.5, 1.0, 0.2098], ["Si", 0.6667, 0.3333, 0.2098], ["Si", 0.8333, 0.6667, 0.2098], ["Si", 0.8333, 0.1667, 0.2098], ["C", 0.1667, 0.6667, 0.223], ["C", 0.3333, 0.0, 0.223], ["C", 0.1667, 0.1667, 0.223], ["C", 0.3333, 0.5, 0.223], ["C", 0.5, 0.8333, 0.223], ["C", 0.5, 0.3333, 0.223], ["C", 0.6667, 0.6667, 0.223], ["C", 0.8333, 0.0, 0.223], ["C", 0.6667, 0.1667, 0.223], ["C", 0.8333, 0.5, 0.223], ["C", 0.0, 0.8333, 0.223], ["C", 0.0, 0.3333, 0.223], ["H", 0.1667, 0.6667, 0.2453], ["H", 0.3333, 0.0, 0.2453], ["H", 0.1667, 0.1667, 0.2453], ["H", 0.3333, 0.5, 0.2453], ["H", 0.5, 0.8333, 0.2453], ["H", 0.5, 0.3333, 0.2453], ["H", 0.6667, 0.6667, 0.2453], ["H", 0.8333, 0.0, 0.2453], ["H", 0.6667, 0.1667, 0.2453], ["H", 0.8333, 0.5, 0.2453], ["H", 0.0, 0.8333, 0.2453], ["H", 0.0, 0.3333, 0.2453], ["O", 0.4824, 0.9861, 0.9672], ["O", 0.988, 0.0026, 0.6049], ["O", 0.669, 0.3393, 0.9661], ["O", 0.1217, 0.2456, 0.8561], ["Mg", 0.9737, 0.9085, 0.7957], ["La", 0.9715, 0.3822, 0.8792], ["Mg", 0.3005, 0.4436, 0.857], ["Mg", 0.6503, 0.6708, 0.6193], ["O", 0.6044, 0.8828, 0.8602], ["N", 0.9995, 0.2766, 0.7133], ["N", 0.2508, 0.6272, 0.7154], ["Mg", 0.4056, 0.1909, 0.8888], ["Mg", 0.5272, 0.9934, 0.6742], ["N", 0.0723, 0.395, 0.7786], ["O", 0.0637, 0.9029, 0.8343], ["Mg", 0.4396, 0.8007, 0.7315], ["Mg", 0.2446, 0.0785, 0.7574], ["Mg", 0.553, 0.5434, 0.6719], ["O", 0.1213, 0.3623, 0.9139], ["N", 0.0112, 0.508, 0.9635], ["Mg", 0.8361, 0.4992, 0.9462], ["O", 0.7258, 0.4932, 0.6618], ["O", 0.009, 0.7373, 0.7094], ["Mg", 0.8422, 0.0219, 0.6284], ["O", 0.5653, 0.3234, 0.9123], ["Mg", 0.6894, 0.8204, 0.7234], ["O", 0.6756, 0.8499, 0.6051], ["O", 0.0176, 0.0072, 0.9661], ["N", 0.7315, 0.1468, 0.7726], ["Mg", 0.3077, 0.47, 0.9471], ["La", 0.2482, 0.1347, 0.8339], ["O", 0.3995, 0.1246, 0.7875], ["O", 0.118, 0.1258, 0.784], ["O", 0.9394, 0.8438, 0.661], ["N", 0.329, 0.7831, 0.8139], ["O", 0.1031, 0.8583, 0.7681], ["Mg", 0.1529, 0.1659, 0.6227], ["N", 0.3223, 0.1599, 0.609], ["O", 0.4915, 0.4853, 0.6061], ["Mg", 0.8141, 0.4647, 0.8286], ["Mg", 0.0984, 0.918, 0.6854], ["O", 0.716, 0.0575, 0.6539], ["La", 0.6327, 0.148, 0.935], ["Mg", 0.1834, 0.5622, 0.8083], ["N", 0.3713, 0.3716, 0.6846], ["O", 0.6676, 0.3278, 0.6066], ["Mg", 0.6115, 0.0879, 0.8579], ["Mg", 0.989, 0.8617, 0.7367], ["O", 0.5146, 0.8845, 0.9142], ["N", 0.5772, 0.29, 0.7272], ["N", 0.1568, 0.0685, 0.7163], ["N", 0.4935, 0.5036, 0.9619], ["Mg", 0.8588, 0.9986, 0.9469], ["O", 0.6203, 0.6618, 0.8998], ["Mg", 0.0223, 0.1347, 0.7428], ["Mg", 0.0904, 0.1666, 0.8975], ["Mg", 0.1747, 0.759, 0.7309], ["O", 0.9957, 0.4945, 0.6076], ["N", 0.5043, 0.9952, 0.606], ["N", 0.6211, 0.9641, 0.7102], ["O", 0.7329, 0.5623, 0.8516], ["Mg", 0.3048, 0.9005, 0.7844], ["Mg", 0.7192, 0.9344, 0.7755], ["O", 0.3437, 0.1648, 0.9667], ["Mg", 0.3359, 0.5024, 0.6261], ["O", 0.3253, 0.6553, 0.9642], ["Mg", 0.6146, 0.4852, 0.8865], ["Mg", 0.8953, 0.2353, 0.8047], ["La", 0.8754, 0.3515, 0.7479], ["O", 0.1737, 0.3425, 0.6048], ["La", 0.1557, 0.6807, 0.9345], ["O", 0.1666, 0.5104, 0.6535], ["O", 0.8489, 0.1834, 0.6052], ["O", 0.5578, 0.7638, 0.7567], ["Mg", 0.6659, 0.669, 0.9437], ["Mg", 0.5033, 0.829, 0.953], ["N", 0.3801, 0.4097, 0.7567], ["Mg", 0.3534, 0.6656, 0.6752], ["Mg", 0.181, 0.025, 0.9461], ["N", 0.1618, 0.8275, 0.6095], ["O", 0.2869, 0.612, 0.8734], ["O", 0.8638, 0.9327, 0.7475], ["Mg", 0.4997, 0.8294, 0.625], ["O", 0.7443, 0.1711, 0.8896], ["O", 0.1634, 0.3204, 0.9681], ["N", 0.8199, 0.6651, 0.6069], ["Mg", 0.1493, 0.2359, 0.6874], ["Mg", 0.8207, 0.1002, 0.689], ["O", 0.4099, 0.0638, 0.8574], ["N", 0.4855, 0.1563, 0.6629], ["Mg", 0.8227, 0.5036, 0.6236], ["La", 0.8213, 0.8165, 0.8566], ["Mg", 0.5668, 0.0868, 0.7375], ["O", 0.506, 0.6615, 0.6492], ["O", 0.2203, 0.0925, 0.9068], ["Mg", 0.8386, 0.6707, 0.6845], ["Mg", 0.515, 0.3255, 0.7674], ["Mg", 0.0097, 0.3278, 0.9498], ["Mg", 0.3444, 0.9947, 0.6273], ["O", 0.3374, 0.66, 0.6044], ["O", 0.8938, 0.9986, 0.9038], ["Mg", 0.4954, 0.3329, 0.9498], ["O", 0.4322, 0.3546, 0.8621], ["Mg", 0.4945, 0.5965, 0.7789], ["N", 0.39, 0.52, 0.8166], ["N", 0.7563, 0.8454, 0.8112], ["Mg", 0.9894, 0.8338, 0.6222], ["O", 0.3596, 0.8256, 0.6552], ["O", 0.8258, 0.6566, 0.9635], ["O", 0.0266, 0.1791, 0.6529], ["Mg", 0.515, 0.7698, 0.8252], ["Mg", 0.2247, 0.4605, 0.7405], ["Mg", 0.4966, 0.4508, 0.7213], ["O", 0.3622, 0.9216, 0.7446], ["Mg", 0.0213, 0.3393, 0.6276], ["Mg", 0.186, 0.6729, 0.6267], ["O", 0.0245, 0.5363, 0.8357], ["Mg", 0.666, 0.1543, 0.6241], ["Mg", 0.3719, 0.184, 0.697], ["O", 0.1683, 0.8474, 0.9648], ["Mg", 0.6078, 0.1925, 0.801], ["Mg", 0.0944, 0.4687, 0.6913], ["Mg", 0.7101, 0.9762, 0.8957], ["N", 0.6814, 0.8373, 0.963], ["Mg", 0.2332, 0.3434, 0.7888], ["La", 0.2229, 0.7839, 0.8533], ["Mg", 0.6393, 0.32, 0.6856], ["O", 0.6462, 0.3998, 0.8002], ["Mg", 0.494, 0.2998, 0.6294], ["O", 0.9372, 0.5337, 0.9079], ["O", 0.6654, 0.643, 0.7058], ["N", 0.8236, 0.1622, 0.9612], ["Mg", 0.5531, 0.4714, 0.8287], ["O", 0.754, 0.2446, 0.8314], ["Mg", 0.4806, 0.7263, 0.8893]]}, "definitions": "The barrier for holes is the channel's valence edge less the insulator's, and that for electrons is the insulator's conduction edge less the channel's. By our own rule, the glass's valence edge passes over one filled level for every 20 anions, which in oxides usually puts it 0.2 to 0.7 eV under the highest, and with nitrogen can put it further. Its conduction edge passes over up to as many empty levels that are spread over fewer than ten atoms.", "run_times": ["r²SCAN and HSE06 on the channel's crystal (8 atoms): 8 s on 16 vCPUs (Intel Xeon).", "melt, quench and vibrations of the glass with PET-MAD, 6 runs (132 atoms): 1,288 to 1,425 s each on 4 vCPUs (Intel Xeon).", "r²SCAN relaxation of the glass in the DFT code, 6 runs (132 atoms): 103 to 543 s each on 16 vCPUs (AMD EPYC).", "levels of the glass in the DFT code, once with HSE06 and twice with dielectric-dependent PBE0, 6 runs (132 atoms): 415 to 891 s each on 16 vCPUs (AMD EPYC, Intel Xeon).", "melt and quench of the insulator on the channel with PET-MAD, 10 runs (303 atoms): 1,131 to 2,499 s each on 16 vCPUs (AMD EPYC).", "r²SCAN relaxation of the stack in the DFT code, 10 runs (399 atoms): 291 to 1,221 s each on 16 vCPUs (Intel Xeon)."]}